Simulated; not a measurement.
{"material": "Sb(0001) on SiC(10−10) (4H structure)", "family": "metal films on covalent crystals", "design": {"metal": "Sb(0001)", "substrate": "4H-SiC(10-10)"}, "interface": "Sb(0001) on SiC(10−10) (4H structure)", "metal_structure": "α-arsenic", "model": "A clean film on a clean face, at 0 K. It is strained to a common cell with at least six of its atoms to a layer, and never to a smaller one or a multiple of that, even where the two lattices match, so it usually meets the face at many different sites. The work of adhesion is the work to part them, or twice the metal's surface energy if that is less. The contact angle follows from it by the Young–Dupré equation.", "method": "r²SCAN+rVV10 with PAW at 450 eV, in the DFT code. The learned potential PET-MAD searched for the face's reconstruction and the film's placing, and DFT relaxed the lowest that it found, with the ceramic's lower half held and the film's outer layers rigid. There is no dipole correction. Each material's crystal and surface energy, and an insulator's band edges, were calculated once beforehand, and aren't among this design's timed runs.", "check_against_measurements": {"summary": "This method failed its check. The work of adhesion was compared with published wetting, mostly read at second hand. Nearly all is of liquid drops, whose works were divided by 0.78, the median ratio of the liquids' measured tensions to the calculated surface energies. On 27 pairs, changes were 0.65 J/m² off, where 0.45 was allowed and predicting none gives 0.61, and the values were 0.7 J/m² too high on average, perhaps because the measured faces were oxidised. Changes of metal on one crystal were 0.44 off, against 0.70, and changes of crystal 0.92, against 0.36. The angle was not scored, and the height and the barrier are unchecked. Only six of the listed crystals were compared, and no film of Sb, Bi or a compound.", "properties": {}}, "known_limit": "The work to part is the strained film's, while the metal's surface energy is the unstrained one. The contact angle, the cap on the work of adhesion and any interface energy therefore mix the two, and may be biased where the strain changes the film's area by over 5%, as it does in this cell. The size of that bias wasn't calculated.", "warnings": ["To fit the cell, the film is strained by over 7% in one direction, far more than a thick film would hold. The work to part is that strained film's, while the metal's surface energy, which sets the contact angle and caps the work of adhesion, is the unstrained one."], "caution": "Some of these results are doubtful; see the notes after them.", "work_of_adhesion_J_per_m2": 0.6, "work_to_part_J_per_m2": 1.46, "work_to_part_before_sides_relax_J_per_m2": 2.84, "work_to_part_by_PET_MAD_J_per_m2": 0.84, "given_back_as_sides_relax_J_per_m2": {"film": 0.91, "ceramic": 0.47}, "contact_angle_degrees": 0, "metal_surface_energy_J_per_m2": 0.3, "ceramic_surface_energy_mean_of_both_faces_J_per_m2": 3.38, "first_layer_above_highest_ceramic_atom_angstrom": 1.59, "first_layer_to_nearest_ceramic_atom": {"Sb–Si": {"least_angstrom": 2.66, "mean_angstrom": 2.87, "film_atoms": 7, "film_atoms_near_the_least": 5, "near_means_within_angstrom": 0.35}, "Sb–C": {"least_angstrom": 2.21, "mean_angstrom": 2.56, "film_atoms": 7, "film_atoms_near_the_least": 5, "near_means_within_angstrom": 0.35}}, "in_the_top_angstrom_of_a_cell_of_the_bare_face": "3 C and 3 Si", "area_angstrom2": 123.8, "film_principal_strains": [0.0741, 0.0152], "angle_as_laid_between_film_shortest_in_plane_bond_and_face_shortest_repeat_degrees": 18.1, "k_mesh": [3, 3, 1], "electron_barrier_with_HSE06_edges_eV": 1.63, "ceramic_HSE06_gap_on_its_mesh_eV": 3.14, "barrier_range_over_the_middle_atoms_eV": 0.78, "barrier_definition": "The bulk's HSE06 conduction edge, lined up on the electrostatic potential at the slab's middle atoms, less the slab's r²SCAN+rVV10 Fermi level. The range is the span of those atoms' line-ups. That span is between single sites of a thin, relaxed slab, and isn't the mean's error. In 173 test designs the innermost atoms alone moved the mean by at most about 0.25 eV.", "bulk_HSE06_and_r2SCAN_edges_seconds_on_16_CPUs": 20, "crystals": ["SiC is indexed in P63mc, with a = 3.075 Å, c = 10.067 Å, as DFT relaxed it. It started from the Materials Project's entry mp-11714, which PET-MAD relaxed first.", "Sb is indexed in R-3m, with a = 4.328 Å, c = 11.344 Å, as DFT relaxed it. It started from the Crystallography Open Database's entry 9009655, which PET-MAD relaxed first."], "structure_relaxed_by_PET_MAD": {"cell_angstrom": [[6.149, 10.067, 0.0], [-6.149, 10.067, 0.0], [0.0, 0.0, 31.304]], "elements": ["Si", "Si", "Si", "Si", "C", "C", "C", "C", "Si", "Si", "Si", "Si", "Si", "Si", "Si", "Si", "C", "C", "C", "C", "C", "C", "C", "C", "Si", "Si", "Si", "Si", "C", "C", "C", "C", "Si", "Si", "Si", "Si", "C", "C", "C", "C", "Si", "Si", "Si", "Si", "Si", "Si", "Si", "Si", "C", "C", "C", "C", "C", "C", "C", "C", "Si", "Si", "Si", "Si", "C", "C", "C", "C", "Si", "Si", "Si", "Si", "C", "C", "C", "C", "Si", "Si", "Si", "Si", "Si", "Si", "Si", "Si", "C", "C", "C", "C", "C", "C", "C", "C", "Si", "Si", "Si", "Si", "C", "C", "C", "C", "Si", "Si", "Si", "Si", "C", "C", "C", "C", "Si", "Si", "Si", "Si", "Si", "Si", "Si", "Si", "C", "C", "C", "C", "C", "C", "C", "C", "Si", "Si", "Si", "Si", "C", "C", "C", "C", "Sb", "Sb", "Sb", "Sb", "Sb", "Sb", "Sb", "Sb", "Sb", "Sb", "Sb", "Sb", "Sb", "Sb", "Sb", "Sb", "Sb", "Sb", "Sb", "Sb", "Sb", "Sb", "Sb", "Sb", "Sb", "Sb", "Sb", "Sb", "Sb", "Sb", "Sb", "Sb", "Sb", "Sb", "Sb", "Sb", "Sb", "Sb", "Sb", "Sb", "Sb", "Sb"], "positions_angstrom": [[4.612, 7.661, 5.551], [1.537, 7.661, 5.551], [-4.612, 7.661, 5.551], [-1.537, 7.661, 5.551], [4.612, 9.376, 5.5], [1.537, 9.376, 5.5], [-4.612, 9.376, 5.5], [-1.537, 9.376, 5.5], [-3.075, 10.15, 6.136], [-0.0, 0.084, 6.136], [-0.0, 10.15, 6.136], [3.075, 10.15, 6.136], [-3.074, 15.031, 6.415], [0.0, 4.964, 6.415], [0.0, 15.031, 6.415], [3.075, 15.031, 6.415], [-3.074, 11.982, 6.32], [0.0, 1.916, 6.32], [0.0, 11.982, 6.32], [3.075, 11.982, 6.32], [3.075, 6.797, 6.117], [0.0, 6.797, 6.117], [0.0, 16.863, 6.117], [-3.075, 6.797, 6.117], [-1.537, 12.534, 7.105], [-4.612, 12.534, 7.105], [1.538, 12.534, 7.105], [4.612, 12.534, 7.105], [-1.537, 14.439, 7.177], [1.538, 4.372, 7.177], [1.538, 14.439, 7.177], [-1.537, 4.372, 7.177], [3.075, 7.592, 8.034], [-0.0, 7.592, 8.034], [0.0, 17.659, 8.034], [-3.075, 7.592, 8.034], [3.075, 9.459, 8.021], [0.0, 9.459, 8.021], [0.0, 19.526, 8.021], [-3.075, 9.459, 8.021], [-1.537, 10.079, 8.9], [-4.612, 10.079, 8.9], [1.537, 10.079, 8.9], [4.612, 10.079, 8.9], [-1.537, 15.11, 8.969], [1.537, 5.043, 8.969], [1.537, 15.11, 8.969], [-1.537, 5.043, 8.969], [-1.537, 11.961, 8.959], [-4.612, 11.961, 8.959], [1.537, 11.961, 8.959], [4.612, 11.961, 8.959], [-1.537, 16.989, 8.884], [1.537, 6.922, 8.884], [1.537, 16.989, 8.884], [-1.537, 6.922, 8.884], [-3.075, 12.584, 9.816], [0.0, 2.517, 9.816], [0.0, 12.584, 9.816], [3.075, 12.584, 9.816], [-3.075, 14.477, 9.816], [-0.0, 4.41, 9.816], [0.0, 14.477, 9.816], [3.075, 14.477, 9.816], [4.61, 7.567, 10.703], [1.535, 7.568, 10.713], [-4.606, 7.571, 10.706], [-1.53, 7.566, 10.732], [4.608, 9.45, 10.691], [1.534, 9.455, 10.705], [-4.609, 9.453, 10.709], [-1.528, 9.452, 10.719], [-3.069, 10.064, 11.594], [-0.01, 0.007, 11.569], [0.01, 10.069, 11.607], [3.074, 10.075, 11.568], [3.082, 5.049, 11.592], [-0.01, 5.051, 11.595], [0.002, 15.115, 11.62], [-3.073, 5.061, 11.615], [-3.065, 11.947, 11.601], [-0.008, 1.886, 11.592], [-0.0, 11.965, 11.631], [3.075, 11.965, 11.612], [3.073, 6.931, 11.569], [0.014, 6.937, 11.61], [0.009, 16.994, 11.568], [-3.084, 6.941, 11.599], [-1.553, 12.604, 12.48], [1.537, 2.518, 12.428], [1.546, 12.626, 12.466], [-1.531, 2.544, 12.463], [-1.536, 14.479, 12.485], [1.538, 4.393, 12.402], [1.547, 14.518, 12.546], [-1.548, 4.415, 12.465], [-0.041, 17.606, 13.381], [3.096, 7.535, 13.408], [-3.038, 7.542, 13.455], [-0.009, 7.526, 13.503], [-0.026, 19.507, 13.354], [3.07, 9.444, 13.344], [-3.065, 9.439, 13.413], [0.018, 9.444, 13.442], [-1.534, 10.049, 14.274], [-4.639, 10.042, 14.238], [1.582, 10.07, 14.258], [4.585, 10.048, 14.244], [-1.567, 15.202, 14.286], [1.504, 5.017, 14.176], [1.557, 15.179, 14.389], [-1.497, 5.096, 14.273], [-1.572, 11.935, 14.353], [-4.604, 11.924, 14.2], [1.547, 11.965, 14.263], [4.629, 11.935, 14.275], [-1.538, 17.005, 14.197], [1.576, 6.871, 14.24], [1.524, 17.043, 14.304], [-1.542, 6.908, 14.234], [-3.151, 12.688, 15.134], [0.038, 2.616, 14.99], [-0.0, 12.664, 14.957], [3.104, 12.594, 15.113], [-3.108, 14.524, 15.029], [0.01, 4.374, 14.992], [-0.023, 14.472, 15.076], [3.122, 14.453, 15.178], [2.881, 10.364, 16.662], [-2.346, 5.017, 17.212], [-1.145, 9.339, 16.879], [0.927, 18.259, 16.211], [-0.373, 13.936, 17.296], [-4.529, 12.166, 17.334], [2.34, 6.374, 16.528], [0.536, 11.19, 18.402], [1.384, 15.903, 18.464], [-3.599, 9.596, 18.299], [3.834, 8.282, 18.457], [-3.201, 14.295, 18.694], [-1.435, 2.662, 18.575], [-0.209, 6.882, 18.11], [-0.25, 0.173, 20.512], [0.628, 4.487, 20.512], [1.507, 8.801, 20.512], [-2.886, 7.363, 20.512], [2.385, 13.115, 20.512], [-2.007, 11.677, 20.512], [-1.129, 15.992, 20.512], [3.264, 10.718, 22.023], [-2.007, 4.966, 22.023], [-1.129, 9.28, 22.023], [0.628, 17.909, 22.023], [-0.25, 13.595, 22.023], [-4.643, 12.157, 22.023], [2.385, 6.404, 22.023], [0.628, 11.198, 24.294], [1.507, 15.512, 24.294], [-3.764, 9.76, 24.294], [4.142, 8.322, 24.294], [-2.886, 14.074, 24.294], [-1.129, 2.569, 24.294], [-0.25, 6.884, 24.294], [-0.25, 0.173, 25.804], [0.628, 4.487, 25.804], [1.507, 8.801, 25.804], [-2.886, 7.363, 25.804], [2.385, 13.115, 25.804], [-2.007, 11.677, 25.804], [-1.129, 15.992, 25.804]]}, "structure_relaxed_by_DFT": {"cell_angstrom": [[6.149, 10.067, 0.0], [-6.149, 10.067, 0.0], [0.0, 0.0, 31.304]], "elements": ["Si", "Si", "Si", "Si", "C", "C", "C", "C", "Si", "Si", "Si", "Si", "Si", "Si", "Si", "Si", "C", "C", "C", "C", "C", "C", "C", "C", "Si", "Si", "Si", "Si", "C", "C", "C", "C", "Si", "Si", "Si", "Si", "C", "C", "C", "C", "Si", "Si", "Si", "Si", "Si", "Si", "Si", "Si", "C", "C", "C", "C", "C", "C", "C", "C", "Si", "Si", "Si", "Si", "C", "C", "C", "C", "Si", "Si", "Si", "Si", "C", "C", "C", "C", "Si", "Si", "Si", "Si", "Si", "Si", "Si", "Si", "C", "C", "C", "C", "C", "C", "C", "C", "Si", "Si", "Si", "Si", "C", "C", "C", "C", "Si", "Si", "Si", "Si", "C", "C", "C", "C", "Si", "Si", "Si", "Si", "Si", "Si", "Si", "Si", "C", "C", "C", "C", "C", "C", "C", "C", "Si", "Si", "Si", "Si", "C", "C", "C", "C", "Sb", "Sb", "Sb", "Sb", "Sb", "Sb", "Sb", "Sb", "Sb", "Sb", "Sb", "Sb", "Sb", "Sb", "Sb", "Sb", "Sb", "Sb", "Sb", "Sb", "Sb", "Sb", "Sb", "Sb", "Sb", "Sb", "Sb", "Sb", "Sb", "Sb", "Sb", "Sb", "Sb", "Sb", "Sb", "Sb", "Sb", "Sb", "Sb", "Sb", "Sb", "Sb"], "positions_angstrom": [[4.612, 7.661, 5.551], [1.537, 7.661, 5.551], [-4.612, 7.661, 5.551], [-1.537, 7.661, 5.551], [4.612, 9.376, 5.5], [1.537, 9.376, 5.5], [-4.612, 9.376, 5.5], [-1.537, 9.376, 5.5], [-3.075, 10.15, 6.136], [-0.0, 0.084, 6.136], [-0.0, 10.15, 6.136], [3.075, 10.15, 6.136], [-3.074, 15.031, 6.415], [0.0, 4.964, 6.415], [0.0, 15.031, 6.415], [3.075, 15.031, 6.415], [-3.074, 11.982, 6.32], [0.0, 1.916, 6.32], [0.0, 11.982, 6.32], [3.075, 11.982, 6.32], [3.075, 6.797, 6.117], [0.0, 6.797, 6.117], [0.0, 16.863, 6.117], [-3.075, 6.797, 6.117], [-1.537, 12.534, 7.105], [-4.612, 12.534, 7.105], [1.538, 12.534, 7.105], [4.612, 12.534, 7.105], [-1.537, 14.439, 7.177], [1.538, 4.372, 7.177], [1.538, 14.439, 7.177], [-1.537, 4.372, 7.177], [3.075, 7.592, 8.034], [0.0, 7.592, 8.034], [0.0, 17.659, 8.034], [-3.075, 7.592, 8.034], [3.075, 9.459, 8.021], [0.0, 9.459, 8.021], [0.0, 19.526, 8.021], [-3.075, 9.459, 8.021], [-1.537, 10.079, 8.9], [-4.612, 10.079, 8.9], [1.537, 10.079, 8.9], [4.612, 10.079, 8.9], [-1.537, 15.11, 8.969], [1.537, 5.043, 8.969], [1.537, 15.11, 8.969], [-1.537, 5.043, 8.969], [-1.537, 11.961, 8.959], [-4.612, 11.961, 8.959], [1.537, 11.961, 8.959], [4.612, 11.961, 8.959], [-1.537, 16.989, 8.884], [1.537, 6.922, 8.884], [1.537, 16.989, 8.884], [-1.537, 6.922, 8.884], [-3.075, 12.584, 9.816], [0.0, 2.517, 9.816], [0.0, 12.584, 9.816], [3.075, 12.584, 9.816], [-3.075, 14.477, 9.816], [0.0, 4.41, 9.816], [0.0, 14.477, 9.816], [3.075, 14.477, 9.816], [4.612, 7.566, 10.682], [1.534, 7.571, 10.69], [-4.61, 7.572, 10.69], [-1.543, 7.567, 10.707], [4.606, 9.451, 10.685], [1.534, 9.452, 10.7], [-4.616, 9.452, 10.701], [-1.544, 9.453, 10.704], [-3.082, 10.077, 11.591], [-0.012, 0.016, 11.562], [-0.004, 10.077, 11.578], [3.075, 10.081, 11.568], [3.077, 5.039, 11.613], [0.01, 5.052, 11.59], [0.003, 15.105, 11.621], [-3.088, 5.056, 11.596], [-3.078, 11.963, 11.619], [0.012, 1.899, 11.601], [0.004, 11.965, 11.621], [3.07, 11.964, 11.608], [3.071, 6.924, 11.541], [0.009, 6.933, 11.567], [0.005, 16.988, 11.54], [-3.092, 6.938, 11.579], [-1.539, 12.589, 12.493], [1.539, 2.527, 12.505], [1.542, 12.597, 12.497], [-1.528, 2.544, 12.435], [-1.536, 14.473, 12.501], [1.536, 4.426, 12.516], [1.545, 14.497, 12.545], [-1.54, 4.411, 12.398], [-0.038, 17.603, 13.33], [3.121, 7.541, 13.334], [-3.06, 7.55, 13.422], [-0.044, 7.54, 13.393], [-0.031, 19.518, 13.33], [3.082, 9.449, 13.352], [-3.092, 9.449, 13.392], [-0.017, 9.441, 13.365], [-1.547, 10.057, 14.221], [-4.656, 10.046, 14.248], [1.531, 10.021, 14.225], [4.607, 10.105, 14.216], [-1.534, 15.18, 14.287], [1.521, 5.103, 14.318], [1.56, 15.161, 14.381], [-1.535, 5.096, 14.132], [-1.54, 11.934, 14.296], [-4.616, 11.94, 14.325], [1.546, 11.908, 14.322], [4.649, 11.974, 14.219], [-1.533, 16.996, 14.163], [1.558, 6.96, 14.202], [1.512, 17.029, 14.257], [-1.55, 6.909, 14.193], [-3.069, 12.618, 15.161], [0.003, 2.613, 15.117], [-0.002, 12.589, 15.154], [3.115, 12.629, 15.013], [-3.074, 14.501, 15.135], [-0.061, 4.462, 15.051], [-0.002, 14.471, 15.153], [3.157, 14.443, 15.107], [4.016, 10.488, 16.906], [-1.391, 4.956, 16.892], [-1.349, 9.28, 16.812], [0.812, 18.267, 16.036], [-0.143, 14.927, 17.307], [-2.978, 12.181, 17.74], [2.009, 8.064, 16.066], [-0.043, 11.899, 17.677], [2.294, 15.881, 18.66], [-3.737, 8.674, 18.305], [4.65, 8.428, 18.786], [-3.036, 15.113, 17.268], [-0.178, 2.345, 17.723], [0.182, 7.251, 18.081], [0.503, -0.038, 20.785], [1.381, 4.276, 20.785], [2.26, 8.59, 20.785], [-2.133, 7.152, 20.785], [3.138, 12.905, 20.785], [-1.254, 11.466, 20.785], [-0.376, 15.781, 20.785], [4.017, 10.508, 22.296], [-1.254, 4.756, 22.296], [-0.376, 9.07, 22.296], [1.381, 17.698, 22.296], [0.503, 13.384, 22.296], [-3.89, 11.946, 22.296], [3.138, 6.194, 22.296], [1.381, 10.987, 24.567], [2.26, 15.302, 24.567], [-3.011, 9.549, 24.567], [4.895, 8.111, 24.567], [-2.133, 13.863, 24.567], [-0.376, 2.359, 24.567], [0.503, 6.673, 24.567], [0.503, -0.038, 26.077], [1.381, 4.276, 26.077], [2.26, 8.59, 26.077], [-2.133, 7.152, 26.077], [3.138, 12.905, 26.077], [-1.254, 11.466, 26.077], [-0.376, 15.781, 26.077]]}, "work_of_adhesion_is_capped": "The calculated work to part is larger than the metal's own work of cohesion, so the work of adhesion is the latter. The work to part is the interface's, and a margin of under about 0.1 J/m² doesn't settle which would break first.", "notes_on_the_results": {"warnings": ["The first layer's atoms have moved sideways against one another by 0.8 Å in rms, so that layer has turned or rearranged under the rest of the film, and the results are for that structure. In PET-MAD this placing takes 0.84 J/m² to part, against a median of 1.44 for all 16.", "Relaxed from where they part, the two sides would give 1.70 J/m². The work to part is less, since a side lies lower when it's relaxed as it was first made."]}, "run_times": ["search of a film's placings with PET-MAD (170 atoms): 220 s on 16 vCPUs (AMD EPYC).", "r²SCAN+rVV10 relaxation of a slab, 8 runs (42 to 170 atoms): 34 to 4,976 s each on 16 vCPUs (AMD EPYC, Intel Xeon).", "r²SCAN+rVV10 levels of a slab (170 atoms): 197 s on 16 vCPUs (Intel Xeon)."]}